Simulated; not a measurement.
{"formula": "Fr2NaPuI6", "space_group": "Fm-3m", "property": "magnetic ordering temperature, exchange couplings and magnons", "method": {"name": "r²SCAN+U (U = 1 eV on Pu) fit to collinear orders' energies, with a classical Monte Carlo", "program": "The DFT code and UppASD 6.0.2", "known_error": "Our tests had too few crystals with such spins to give its error."}, "notes": ["These values belong to the calculated collinear order, which may well not be the real one, and another order would have others.", "The couplings are from the energies of collinear orders, with the relaxed crystal held. 8 runs were made, in cells of up to 40 atoms. The k-meshes have 6 to 18 points.", "The remaining notes are on the crystal's structure and ground state.", "Nearly all the compounds of Fr from which the hull is built are copies of like elements' compounds, so a missing competing phase is likelier than usual.", "With spin–orbit coupling a gap in r²SCAN+U is usually too narrow, so it needn't be nearer the real one than the gap without.", "r²SCAN+U can choose the wrong magnetic order, or give one to a crystal that really has none."], "caution": "Some of these results are doubtful; see the notes after them.", "values": {"curie_temperature_K": null}, "structure": {"cell": {"a": 12.43}, "sites": [["Fr", "8c", 0.25, 0.25, 0.25], ["Na", "4a", 0, 0, 0], ["Pu", "4b", 0.5, 0.5, 0.5], ["I", "24e", 0.2516, 0, 0]], "relaxed_in": "r²SCAN+U (U = 1 eV on Pu)", "starting_structure": "a guess, made by putting other elements into another crystal's structure, with its cell estimated from like compounds, by learned potentials and a fit to DFT's volumes"}, "ground_state": {"method": "r²SCAN+U", "program": "dft", "energy_above_hull_meV_per_atom": 0, "magnetic_order": "ferromagnetic", "kind_of_order_is_decided_in_this_method": false}, "notes_on_the_results": {"notes": ["The fit is too poor for any of the figures below to be given as a value. Such a misfit comes from couplings of more than two spins, from orbitals that are filled differently in different orders, or from longer couplings than could be fitted.", "They are fitted to E = −Σ J e·e over pairs of unit vectors, so a positive J favours parallel spins. There is 1 coupling, out to 8.8 Å, which takes in those of longer bonds. The fit misses the energies by 0.02 meV per spin, where those energies span 0.08 meV per spin. The spins are Pu 5.0 μB, by the orders' net moments. Spin–orbit coupling is left out, and the functional describes the f moments of Pu badly, so what follows may be far from the truth.", "No coupling reaches 0.01 meV, so its spins are as good as free, and there are no values.", "The remaining notes are on the crystal's structure and ground state.", "The ground state's moments on plutonium are the spins alone, without the orbital moments that spin–orbit coupling brings. The real moments on plutonium, and their order, may be quite different, or they may vanish.", "The magnetic order is undecided, since the lowest states are too close to rank with confidence. The spins lie 8.8 Å or more apart and hardly couple, so they would be paramagnetic at all but the lowest temperatures.", "The gap depends on the order: in r²SCAN+U and on the same k-points, another state, with opposed spins and no net moment, has a gap that is 0.11 eV wider."]}, "run_times": {"this_property": ["r²SCAN+U single point, 8 runs (spin-polarised): from 34 s (20 atoms, 16 k-points) to 5.1 min (40 atoms, 6 k-points) on 16 vCPUs, summing to 20 min."]}}